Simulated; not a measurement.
{"formula": "GdN", "space_group": "Fm-3m", "property": "an insulator's band gap by Slater's half-occupation idea, a semilocal stand-in for GW", "method": {"name": "the DFT-1/2 method, starting from the crystal as relaxed in r²SCAN", "program": "VASP 6.6.1; Quantum ESPRESSO 7.5 for the free atoms' tabulated potentials", "run_in": "PBEsol-1/2", "in_general": "Ferreira, Marques and Teles's method (2008) adds to PBEsol the change in an atom's potential on losing half an electron, cut off to give the widest gap. It is self-consistent, without spin–orbit coupling. Against Tran and Blaha's measured gaps (2017), ours average 0.3 eV too wide for 32 semiconductors (at worst 1.0), and too narrow for five wide-gap oxides (0.5), seven wide-gap halides (1.0), and copper(I) oxide and halides (0.9). Quantum ESPRESSO's atomic code gives that change in the potential, and VASP the levels. Our own scripts trim the change, add it to the PAW data, choose the shells and radii, and find the band edges.", "caveats": ["The method is poor for magnets. In our tests the gaps of Fe₂O₃, MnO and NiO lay 0.6, 1.6 and 3.3 eV under the measured ones, Cr₂O₃'s wasn't widened, and CoO's and EuO's stayed closed. Both spins have the same correction here, but Doumont, Tran and Blaha (2019) did little better on the first five with one that depends on the spin. It can also err the other way: ferromagnetic GdN got a least direct gap of 1.9 eV, for a measured optical gap of 0.9 (Trodahl et al., 2007).", "Its base functional and its rule for d shells were kept here partly because the alternatives overshot measured gaps further, and this crystal may have been among those compared."]}, "notes": ["The method is poor for magnets. In our tests the gaps of Fe₂O₃, MnO and NiO lay 0.6, 1.6 and 3.3 eV under the measured ones, Cr₂O₃'s wasn't widened, and CoO's and EuO's stayed closed. Both spins have the same correction here, but Doumont, Tran and Blaha (2019) did little better on the first five with one that depends on the spin. It can also err the other way: ferromagnetic GdN got a least direct gap of 1.9 eV, for a measured optical gap of 0.9 (Trodahl et al., 2007)."], "caution": "Some of these results are doubtful; see the notes after them.", "structure": {"cell": {"a": 4.974}, "sites": [["Gd", "4a", 0, 0, 0], ["N", "4b", 0.5, 0.5, 0.5]], "relaxed_in": "r²SCAN", "starting_structure": "a measured one from the Crystallography Open Database"}, "values": {"band_gap_in_PBEsol-1/2_in_eV": 1.53, "excess_of_the_least_direct_gap_over_the_band_gap_in_PBEsol-1/2_in_eV": 0.34}, "notes_on_the_results": {"notes": ["Band gap in PBEsol-1/2, by VASP, on the structure and in the magnetic order that r²SCAN gave: 1.53 eV, from the top of the valence bands at Γ in the majority spin to the bottom of the conduction bands at Γ in the other. The least direct gap within one spin is 1.87 eV, at X. The crystal's ground state gave it no gap, and this method can open one in a real semimetal too, since it overshoots most semiconductors' gaps and leaves out spin–orbit coupling. In our tests it gave two of four real semimetals about 0.6 eV.", "In plain PBEsol, the valence top's projection on the atoms' orbitals is 79% N p and 19% Gd f. Gd 4f came to hold a quarter of it once another shell had been corrected. Half an electron was taken from each of N 2p and Gd 4f.", "The radii were scanned on a coarser k-mesh, where plain PBEsol gives no gap, and its bands overlap by at least 0.46 eV. With N 2p's potential cut off at 1.51, 1.76 and 2.06 Å, the gap is 1.31, 1.52 and 1.04 eV, against 0.00 without it, so 1.71 Å was taken, at the peak of a curve through those. With Gd 4f's potential cut off at 0.55, 0.65 and 0.76 Å, the gap is 1.45, 1.52 and 1.41 eV, against 0.87 without it, so 0.63 Å was taken, at the peak of a curve through those.", "With the correction, the projection is 81% N p and 17% Gd f at the valence top, and 100% Gd f at the conduction bottom.", "Band gap in r²SCAN itself, by our DFT code in the ground state: none, as the valence and conduction bands overlap, by at least 0.47 eV.", "Moments within atomic spheres in PBEsol-1/2: Gd 6.85 μB (r²SCAN has 6.93)."], "on_the_method": {"caveats": ["The crystal's ground state gave it no gap, and this method can open one in a real semimetal too, since it overshoots most semiconductors' gaps and leaves out spin–orbit coupling. In our tests it gave two of four real semimetals about 0.6 eV."]}}, "run_times": {"this_calculation": ["VASP, PBEsol-1/2 ground state and band-edge search, with the coarser runs that choose the correction (2 atoms, 9×9×9 k-mesh, spin-polarised): 3.4 min on 16 vCPUs (Intel Xeon)."]}}